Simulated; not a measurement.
{"formula": "AuSnIrS3", "space_group": "Cmcm", "property": "surface energy and work function", "of": {"face": "(0 1 0)", "termination": "Au, with Sn at 0.46 Å beneath it as cut"}, "method": {"name": "r²SCAN on a slab", "program": "dft", "known_error": "In our r²SCAN tests, work functions were 0.2 eV too low on average and up to 0.7 (37 faces of 16 crystals), and five elements' mean surface energies within 21% of measurement; compounds' are untested."}, "notes": ["The surface stress is rough: in our test on one face of a metal, it went from 0.8 to 1.9 N/m with the mesh and the thickness.", "The cut breaks 12.4 Au–Sn (2.72 Å) bonds per nm², for the two new faces together.", "The slab is bare and stoichiometric. A learned potential (PET-OMat) chose its cut and starting positions, from which r²SCAN relaxed it. A reconstruction may have been missed, and no other thickness was tried.", "The values leave out spin–orbit coupling."], "values": {"surface_energy_J_per_m2": 0.45, "work_function_eV": 4.82, "tensile_surface_stress_averaged_over_directions_N_per_m": -2.2, "outer_atoms_move_out_from_slab_middle_A": {"Au": -0.74}}, "structure": {"cell": {"a": 3.599, "b": 15.269, "c": 8.995}, "sites": [["Au", "4c", 0, 0.302, 0.25], ["Sn", "4c", 0, 0.6681, 0.25], ["Ir", "4a", 0, 0, 0], ["S", "4c", 0, 0.045, 0.25], ["S", "8f", 0, 0.3985, 0.0276]], "relaxed_in": "r²SCAN", "starting_structure": "a calculated one from the Open Quantum Materials Database", "slab": {"atoms": 24, "thickness_A": 15.3, "surface_cell": {"a": 3.6, "b": 9.0, "gamma": 90.0}}}, "ground_state": {"method": "r²SCAN", "program": "dft", "energy_above_hull_meV_per_atom": 84, "magnetic_order": "none"}, "run_times": {"this_property": ["The learned potential PET-OMat, first guess at the structure, which DFT may not use (12 atoms): 12 s on 4 vCPUs (Intel Xeon).", "The learned potential PET-OMat, screening and relaxations of candidate slabs, 3 runs (at most 112 atoms): from 51 s (1 face) to 5.1 min (14 faces) on 16 vCPUs, summing to 7.5 min.", "r²SCAN relaxation in a fixed cell, 4 runs (cell with vacuum): from 27 s (24 atoms, 55 k-points, 6 steps) to 1.7 min (48 atoms, 33 k-points, 9 steps) on 16 vCPUs, summing to 4.2 min.", "r²SCAN single point, 8 runs: from 30 s (12 atoms, 1,008 k-points) to 2.0 min (36 atoms, 64 k-points, cell with vacuum) on 16 vCPUs, summing to 8.8 min.", "Together these used 5.5 vCPU-hours.", "These runs were for 4 cuts of its faces together."]}}